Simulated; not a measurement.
{"formula": "ZrSi2", "space_group": "Pnma", "property": "vacancy", "of": {"defect": "Si vacancy", "site": ["Si", "4c", 0.167, 0.25, 0.8243], "charge": 0}, "method": {"name": "r²SCAN supercell, relaxed in a fixed cell", "program": "dft", "known_error": "In 25 pure metals the vacancy's energy was 0.3 eV from the measured one on average and up to 1.1 eV off; no alloy or metallic compound was checked, and of magnetic compounds only two oxides, whose O vacancies were 0.3 and 0.9 eV too high."}, "notes": ["It is in a supercell of 48 atoms that repeats every 9.5 Å.", "An element's sites are numbered in the order in which the structure lists them."], "caution": "Some of these results are doubtful; see the notes after them.", "structure": {"cell": {"a": 6.112, "b": 3.624, "c": 9.214}, "sites": [["Zr", "4c", 0.1674, 0.25, 0.129], ["Si", "4c", 0.1279, 0.25, 0.4368], ["Si", "4c", 0.167, 0.25, 0.8243]], "relaxed_in": "r²SCAN", "starting_structure": "a calculated one from the Alexandria database"}, "values": {"formation_energy_with_its_atom_put_in_its_element_eV": 1.48, "the_same_with_no_atom_moved_eV": 1.7, "element_as": "Si (space group Fd-3m)", "change_of_net_moment_muB": 0.0}, "ground_state": {"method": "r²SCAN", "program": "dft", "energy_above_hull_meV_per_atom": 64, "magnetic_order": "none"}, "notes_on_the_results": {"notes": ["Of the sites that DFT relaxed, the cheapest is Si2.", "Relaxing moves the nearest atoms: 2 Si by 0.13 Å inwards; 5 Zr by 0.02 Å outwards on average.", "A learned potential (PET-OMat) gave DFT its first guesses, and found no other low minimum by pushing the atoms around this vacancy. Also relaxed: Si1, 0.21 eV higher (its largest move is Si's 0.10 Å). That comparison is only on the relaxation's coarser k-points.", "The crystal lies above a mixture that has elemental Si, so Si's chemical potential in it may be above the element's, which would raise the energy by as much.", "The remaining notes are on the crystal's structure and ground state.", "The crystal lies 64 meV per atom above another structure of this formula, a measured one (COD 1532424) in space group Cmcm."]}, "run_times": {"this_property": ["The learned potential PET-OMat, relaxations of a supercell with a vacancy (47 atoms, 2 defect positions): 17 s on 16 vCPUs (AMD EPYC).", "r²SCAN relaxation in a fixed cell, 3 runs (3×3×3 k-mesh): from 34 s (47 atoms, 5 steps) to 38 s (47 atoms, 4 steps) on 16 vCPUs (Intel Xeon), summing to 1.8 min.", "r²SCAN single point, 8 runs: from 8 s (47 atoms, 3×3×3 k-mesh) to 2.7 min (47 atoms, 192 k-points) on 16 vCPUs, summing to 5.9 min.", "r²SCAN single point (12 atoms, 108 k-points): 10 s on 4 vCPUs (Intel Xeon).", "Together these used 2.1 vCPU-hours.", "Its runs, timed or not, include those on the perfect crystal, but not any shared ones behind its element's energy."]}}